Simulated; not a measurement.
{"formula": "Bi2Mo3O12", "space_group": "P2_1/c", "property": "point defect", "of": {"defect": "interstitial H"}, "method": {"name": "r²SCAN supercell at one k-point, searched from several starting structures in PBEsol, corrected for its size, and set against HSE06's band edges", "program": "VASP 6.6.1, with our DFT code for the band edges and the permittivity, and pydefect 0.10.1 for the correction", "known_error": "Hydrogen's levels were 0.07 eV from measured ones on average in eight semiconductors, though in wide gaps it came out deep where a shallow state is also seen; formation energies were 0.5 eV off for Schottky and Frenkel pairs, nearly all in halides, and a like calculation of neutral oxygen vacancies was 0.8 eV off."}, "notes": ["Charges from +1 to −1 were calculated, in a supercell of 136 atoms whose images lie 12.0 Å apart. There, at one mean-value k-point, away from Γ, VASP relaxed eleven defect structures with PBEsol, and then, with r²SCAN, the best at each charge that the defect held. A relaxation stops, often at its first step in the second functional, once it is predicted to gain under 4 meV more in the first or 8 meV in the second, and that gain is counted. One that runs out of steps may have up to 50 meV left. The size correction (after Kumagai and Oba) uses a static permittivity of 18 to 37 by axis.", "Only its likeliest places were calculated, so a lower one may have been missed. Only the nearest neighbours are listed, so longer bonds may be left out. In such a compound of Bi and Mo, HSE06's gap may be too wide as well as too narrow, and the levels' depths err with it. The edges' error also passes into the formation energies of charged states, and of those with a shallow or localised carrier.", "The remaining notes are on the crystal's structure and ground state.", "With spin–orbit coupling a gap in r²SCAN is usually too narrow, so it needn't be nearer the real one than the gap without."], "caution": "Some of these results are doubtful; see the notes after them.", "values": {"host_band_gap_eV": 3.68, "stable_charges": [1, 0], "transition_levels": [{"charges": "+1/0", "above_valence_band_eV": 2.87, "below_conduction_band_eV": 0.82}], "formation_energy_with_fermi_level_at_valence_band_top_eV": {"+1": -2.02, "0": 0.84, "-1": 4.74}, "formation_energy_with_fermi_level_in_mid_gap_eV": -0.18, "growth_for_these_energies": {"favours_the_defect": "most", "chemical_potentials_from_elements_at_0_K_eV": {"H": -0.77}, "in_equilibrium_with": ["solid Bi₂Mo₂O₉ from the Materials Project", "solid H₂O from the Materials Project", "solid Mo₄O₁₁ from OQMD"]}, "unpaired_electrons": {"+1": 0, "0": 1}, "capture_of_a_carrier": {"charge_before": 0, "captures": "hole", "zero_phonon_line_eV": 2.87, "relaxation_energy_eV": 0.93, "mean_phonon_energy_meV": null, "huang_rhys_factor": null, "classical_barrier_to_nonradiative_capture_eV": null, "emission_peak_if_radiative_eV": 1.94, "emission_width_at_300_K_eV": 0.64}}, "structure": {"cell": {"a": 7.709, "b": 11.463, "c": 11.951, "beta": 114.61}, "sites": [["Bi", "4e", 0.09, 0.1294, 0.4181], ["Bi", "4e", 0.2634, 0.6329, 0.7562], ["Mo", "4e", 0.0435, 0.6139, 0.4191], ["Mo", "4e", 0.2601, 0.1321, 0.8006], ["Mo", "4e", 0.4241, 0.6501, 0.1073], ["O", "4e", 0.0444, 0.2087, 0.8007], ["O", "4e", 0.0606, 0.0542, 0.2394], ["O", "4e", 0.1276, 0.2108, 0.0783], ["O", "4e", 0.1345, 0.5493, 0.5777], ["O", "4e", 0.1564, 0.0584, 0.6603], ["O", "4e", 0.2219, 0.6962, 0.1489], ["O", "4e", 0.2319, 0.7043, 0.4328], ["O", "4e", 0.2962, 0.5606, 0.9791], ["O", "4e", 0.3035, 0.0289, 0.9111], ["O", "4e", 0.3754, 0.2069, 0.4284], ["O", "4e", 0.4568, 0.0503, 0.2799], ["O", "4e", 0.4881, 0.185, 0.7973]], "relaxed_in": "r²SCAN", "starting_structure": "a calculated one from the Materials Project"}, "ground_state": {"method": "r²SCAN", "program": "our DFT code", "energy_above_hull_meV_per_atom": 0, "magnetic_order": "none"}, "notes_on_the_results": {"notes": ["Aligned by the mean electrostatic potential, HSE06's valence-band top lies 0.47 eV below r²SCAN's, and its conduction-band bottom 0.30 eV above r²SCAN's, whose gap is 2.91 eV with the supercell's settings. These values leave out spin–orbit coupling, which narrows the ground state's gap by 0.17 eV. Unless it is said below, a deep level stays put while those edges move, so its depth changes by that edge's shift.", "No negative state was found to be stable in the gap (though the crossing (0/−1) lies only 0.21 eV inside the conduction band).", "At a charge of +1, it has 2 O at 1.10 to 1.30 Å. At a charge of 0, with one unpaired electron and 73% of the atoms' spin on one Mo, it has 1 O at 0.98 Å, and one O atom has moved 0.9 Å off its site.", "At a charge of −1 it or the atoms near it can rearrange, but the best such structure that was found misses being stable by 0.21 eV where it comes nearest: it has 2 Bi at 2.03 to 2.12 Å and 2 O at 2.33 to 2.45 Å.", "From H₂ gas at 1000 K and 1 bar, whatever else that would form, H⁺ costs −2.08 eV with the Fermi level at the valence-band top.", "At a charge of 0 the defect can capture a hole from the valence-band top, which frees 2.87 eV. The atoms then rearrange, by 12.1 amu^½ Å in mass-weighted distance, and give 0.93 eV to phonons, so the emission peaks at 1.94 eV. Of that relaxation, 0.22 eV is the correction for the cell's size, mostly for the ions' polarisation beyond it. The motion and its forces are only those within the cell. An atom moves by 1.5 Å or more, so that distance is too long if a like site lies nearer. By the forces that set off that motion, the phonons' mean energy is 68 meV, and so the Huang–Rhys factor is 14. That makes the band 0.59 eV wide at half its height in the cold, and 0.64 eV at 300 K. The two states' parabolas cross 1.0 eV up, which is the classical barrier to capture without light. Any error in HSE06's gap passes into these energies. One pair of parabolas doesn't describe so long a move, so the phonons' energy, the Huang–Rhys factor and the barrier can't be trusted. In our tests in GaN, this method's emission peaks were 0.15 to 0.9 eV too low.", "H₂ and O₂ are taken as no richer than at 1000 K and 1 bar, and all else is at 0 K. Steam and hydrogen's other gaseous compounds are counted only as solids at 0 K, so in a crystal that hydrogen reduces easily the true formation energy is higher. With the Fermi level less than 2.02 eV above the valence-band top its energy is below zero, so it would form until it had pushed the Fermi level back.", "Another form of this crystal is 1 meV per atom lower, so this one may be unstable to a distortion that this supercell can't hold.", "The remaining notes are on the crystal's structure and ground state.", "The ground state's band edges weren't searched for again with spin–orbit coupling, so its gap with that may be too wide.", "Without spin–orbit coupling, a wide gap in r²SCAN of an oxide of Bi is typically within about 10% of the measured edge of absorption."]}, "run_times": {"this_property": ["Our DFT code, r²SCAN single point (68 atoms, 12 k-points): 19 s on 16 vCPUs (AMD EPYC).", "Our DFT code, HSE06 single point with band energies (68 atoms, 6 k-points, bands at 3 k-points): 7.0 min on 32 vCPUs (AMD EPYC).", "Our DFT code, r²SCAN single point with band energies (68 atoms, 24 k-points, bands at 4 k-points): 31 s on 16 vCPUs (AMD EPYC).", "Our DFT code, r²SCAN DFPT Γ-point phonons, permittivity and Born charges with their ground state (68 atoms, 20 k-points, further k-points of its own for the field's response): 13 min on 16 vCPUs (AMD EPYC).", "pydefect, finite-size charge corrections, 13 runs: 2 to 4 s each on 4 vCPUs (AMD EPYC), summing to 40 s.", "Its runs, timed or not, include those on the perfect crystal, and any on an element, but not those behind its hull of competing phases."]}}